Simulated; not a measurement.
{"series": "Crystals in P-62m with 1+2 Au, 3 In and 3 X in the primitive cell: Hall coefficients", "what_changes": "the element X, and at times its site or the structure's type", "about": "These values are gathered from the members' own records, and the series may have further members that aren't given here. A pair of members is compared in the methods that have both. The methods disagree on it if two put it in opposite orders, each by more than any stated margin, and it's otherwise too close to tell if one is within that margin. Signs are counted likewise. A percentage is null where the mean size is within the margin. Agreement between methods doesn't show that they're right.", "quantities": [{"quantity": "the mean weak-field Hall coefficient at 295 K, for equal mean free paths, in 1e-10 m³/C", "methods_and_checks": ["Plane-wave PAW DFT, on perfect crystals at zero pressure, some of which may really be disordered, or stable only at another pressure or temperature. The main method is r²SCAN. Every method takes the main one's 0 K lattice. The transport is semiclassical, and the scattering isn't calculated: all states are assumed to have equal paths. The mean is a third of the Hall tensor's trace, and is negative for electrons. Our Hall coefficients missed their lab check, which was fixed beforehand for equal paths. In 15 nonmagnetic compounds at room temperature, two of them silicides and none an aluminide, the main method's differed from the measured ones by a median 59%, with one sign wrong, and 5 of 14 elements' signs were wrong too. For equal times the compounds' differed by 57%, with no sign wrong. With the phonons' own scattering they differed by 39%, with no sign wrong, in the 14 that gave a value. Most of the measurements are of films or were read off figures, and three doubtful ones were left out. Other studies of three of our worst misses, which we looked for only afterwards, differ from those used by up to tenfold and lie nearer to ours, so these figures may overstate our errors up to twofold."], "members": [{"member": "YAuIn (P-62m)", "note": "In HSE06 the program warned of a possible lower state, with a gap or unpaired spins, though true metals can get that warning too. None was searched for. In r²SCAN its ρλ differs 6.2-fold between directions, so a polycrystal's Hall coefficient can lie far from this mean.", "r²SCAN": 17.7, "PBEsol": 16.4, "LAK": 18.5, "HSE06": 17.8, "r²SCAN with spin–orbit coupling": 19.8}, {"member": "LaAuIn (P-62m)", "note": "In r²SCAN its ρλ differs 2.7-fold between directions, so a polycrystal's Hall coefficient can lie far from this mean.", "r²SCAN": 7.21, "PBEsol": 6.77, "LAK": 7.48, "HSE06": 7.63, "r²SCAN with spin–orbit coupling": 7.47}, {"member": "LuAuIn (P-62m)", "note": "In HSE06 the program warned of a possible lower state, with a gap or unpaired spins, though true metals can get that warning too. None was searched for. In r²SCAN its ρλ differs 6-fold between directions, so a polycrystal's Hall coefficient can lie far from this mean.", "r²SCAN": 18.9, "PBEsol": 17.7, "LAK": 19.5, "HSE06": 20.5, "r²SCAN with spin–orbit coupling": 21.1}], "agreement": {"margin": 0.05, "all methods": {"on_each_member's_sign": {"agree": 3, "disagree": 0}, "on_each_pair's_order": {"agree": 3, "disagree": 0}}, "PBEsol against r²SCAN": {"on_each_member's_sign": {"agree": 3, "disagree": 0}, "on_each_pair's_order": {"agree": 3, "disagree": 0}, "mean_difference": -0.98, "mean_absolute_difference_as_percent_of_the_mean_size": 6.7, "mean_absolute_difference_in_changes_between_members_as_percent_of_their_mean_size": 7.4}, "LAK against r²SCAN": {"on_each_member's_sign": {"agree": 3, "disagree": 0}, "on_each_pair's_order": {"agree": 3, "disagree": 0}, "mean_difference": 0.557, "mean_absolute_difference_as_percent_of_the_mean_size": 3.8, "mean_absolute_difference_in_changes_between_members_as_percent_of_their_mean_size": 4.5}, "HSE06 against r²SCAN": {"on_each_member's_sign": {"agree": 3, "disagree": 0}, "on_each_pair's_order": {"agree": 3, "disagree": 0}, "mean_difference": 0.707, "mean_absolute_difference_as_percent_of_the_mean_size": 4.8, "mean_absolute_difference_in_changes_between_members_as_percent_of_their_mean_size": 12.8}, "r²SCAN with spin–orbit coupling against r²SCAN": {"on_each_member's_sign": {"agree": 3, "disagree": 0}, "on_each_pair's_order": {"agree": 3, "disagree": 0}, "mean_difference": 1.52, "mean_absolute_difference_as_percent_of_the_mean_size": 10.4, "mean_absolute_difference_in_changes_between_members_as_percent_of_their_mean_size": 16.6}}}, {"quantity": "the mean weak-field Hall coefficient at 295 K, for equal relaxation times, in 1e-10 m³/C", "methods_and_checks": ["Plane-wave PAW DFT, on perfect crystals at zero pressure, some of which may really be disordered, or stable only at another pressure or temperature. The main method is r²SCAN. Every method takes the main one's 0 K lattice. The transport is semiclassical, and the scattering isn't calculated: all states are assumed to have equal times. The mean is a third of the Hall tensor's trace, and is negative for electrons. Our Hall coefficients missed their lab check, which was fixed beforehand for equal paths. In 15 nonmagnetic compounds at room temperature, two of them silicides and none an aluminide, the main method's differed from the measured ones by a median 59%, with one sign wrong, and 5 of 14 elements' signs were wrong too. For equal times the compounds' differed by 57%, with no sign wrong. With the phonons' own scattering they differed by 39%, with no sign wrong, in the 14 that gave a value. Most of the measurements are of films or were read off figures, and three doubtful ones were left out. Other studies of three of our worst misses, which we looked for only afterwards, differ from those used by up to tenfold and lie nearer to ours, so these figures may overstate our errors up to twofold."], "members": [{"member": "YAuIn (P-62m)", "note": "In HSE06 the program warned of a possible lower state, with a gap or unpaired spins, though true metals can get that warning too. None was searched for. In r²SCAN its ρλ differs 6.2-fold between directions, so a polycrystal's Hall coefficient can lie far from this mean.", "r²SCAN": 28.1, "PBEsol": 26.2, "LAK": 29.1, "HSE06": 26.3, "r²SCAN with spin–orbit coupling": 17.2}, {"member": "LaAuIn (P-62m)", "note": "In r²SCAN its ρλ differs 2.7-fold between directions, so a polycrystal's Hall coefficient can lie far from this mean.", "r²SCAN": 12.0, "PBEsol": 10.9, "LAK": 13.0, "HSE06": 11.9, "r²SCAN with spin–orbit coupling": 9.17}, {"member": "LuAuIn (P-62m)", "note": "In HSE06 the program warned of a possible lower state, with a gap or unpaired spins, though true metals can get that warning too. None was searched for. In r²SCAN its ρλ differs 6-fold between directions, so a polycrystal's Hall coefficient can lie far from this mean.", "r²SCAN": 27.7, "PBEsol": 26.3, "LAK": 28.0, "HSE06": 28.1, "r²SCAN with spin–orbit coupling": 18.4}], "agreement": {"margin": 0.05, "all methods": {"on_each_member's_sign": {"agree": 3, "disagree": 0}, "on_each_pair's_order": {"agree": 2, "disagree": 1}}, "PBEsol against r²SCAN": {"on_each_member's_sign": {"agree": 3, "disagree": 0}, "on_each_pair's_order": {"agree": 2, "disagree": 1}, "mean_difference": -1.47, "mean_absolute_difference_as_percent_of_the_mean_size": 6.5, "mean_absolute_difference_in_changes_between_members_as_percent_of_their_mean_size": 5.0}, "LAK against r²SCAN": {"on_each_member's_sign": {"agree": 3, "disagree": 0}, "on_each_pair's_order": {"agree": 3, "disagree": 0}, "mean_difference": 0.767, "mean_absolute_difference_as_percent_of_the_mean_size": 3.4, "mean_absolute_difference_in_changes_between_members_as_percent_of_their_mean_size": 4.3}, "HSE06 against r²SCAN": {"on_each_member's_sign": {"agree": 3, "disagree": 0}, "on_each_pair's_order": {"agree": 2, "disagree": 1}, "mean_difference": -0.5, "mean_absolute_difference_as_percent_of_the_mean_size": 3.4, "mean_absolute_difference_in_changes_between_members_as_percent_of_their_mean_size": 13.7}, "r²SCAN with spin–orbit coupling against r²SCAN": {"on_each_member's_sign": {"agree": 3, "disagree": 0}, "on_each_pair's_order": {"agree": 2, "disagree": 1}, "mean_difference": -7.68, "mean_absolute_difference_as_percent_of_the_mean_size": 34.0, "mean_absolute_difference_in_changes_between_members_as_percent_of_their_mean_size": 50.1}}}, {"quantity": "the transverse magnetoresistance at 295 K, in 10 T and for a path of 10 nm, in %", "methods_and_checks": ["Plane-wave PAW DFT, on perfect crystals at zero pressure, some of which may really be disordered, or stable only at another pressure or temperature. The main method is r²SCAN. Every method takes the main one's 0 K lattice. The transport is semiclassical, and the scattering isn't calculated: all states are assumed to have equal paths. It's a mean over three axes at right angles, and has no lab check."], "members": [{"member": "YAuIn (P-62m)", "note": "In HSE06 the program warned of a possible lower state, with a gap or unpaired spins, though true metals can get that warning too. None was searched for.", "r²SCAN": 1.1, "PBEsol": 1.1, "LAK": 1.2, "HSE06": 1.2, "r²SCAN with spin–orbit coupling": 1.1}, {"member": "LaAuIn (P-62m)", "r²SCAN": 0.63, "PBEsol": 0.71, "LAK": 0.6, "HSE06": 0.56, "r²SCAN with spin–orbit coupling": 0.71}, {"member": "LuAuIn (P-62m)", "note": "In HSE06 the program warned of a possible lower state, with a gap or unpaired spins, though true metals can get that warning too. None was searched for.", "r²SCAN": 1.4, "PBEsol": 1.4, "LAK": 1.5, "HSE06": 1.5, "r²SCAN with spin–orbit coupling": 1.6}], "agreement": {"margin": 0.01, "all methods": {"on_each_member's_sign": {"agree": 3, "disagree": 0}, "on_each_pair's_order": {"agree": 3, "disagree": 0}}, "PBEsol against r²SCAN": {"on_each_member's_sign": {"agree": 3, "disagree": 0}, "on_each_pair's_order": {"agree": 3, "disagree": 0}, "mean_difference": 0.0267, "mean_absolute_difference_as_percent_of_the_mean_size": 2.6, "mean_absolute_difference_in_changes_between_members_as_percent_of_their_mean_size": 10.4}, "LAK against r²SCAN": {"on_each_member's_sign": {"agree": 3, "disagree": 0}, "on_each_pair's_order": {"agree": 3, "disagree": 0}, "mean_difference": 0.0567, "mean_absolute_difference_as_percent_of_the_mean_size": 7.3, "mean_absolute_difference_in_changes_between_members_as_percent_of_their_mean_size": 16.9}, "HSE06 against r²SCAN": {"on_each_member's_sign": {"agree": 3, "disagree": 0}, "on_each_pair's_order": {"agree": 3, "disagree": 0}, "mean_difference": 0.0433, "mean_absolute_difference_as_percent_of_the_mean_size": 8.6, "mean_absolute_difference_in_changes_between_members_as_percent_of_their_mean_size": 22.1}, "r²SCAN with spin–orbit coupling against r²SCAN": {"on_each_member's_sign": {"agree": 3, "disagree": 0}, "on_each_pair's_order": {"agree": 3, "disagree": 0}, "mean_difference": 0.0933, "mean_absolute_difference_as_percent_of_the_mean_size": 8.9, "mean_absolute_difference_in_changes_between_members_as_percent_of_their_mean_size": 26.0}}}]}